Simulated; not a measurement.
{"material": "amorphous Si₀.₆Zn₀.₄O₁.₆ on GaN", "family": "amorphous insulators on GaN and silicon carbide", "design": {"channel": "GaN", "host": "Si", "guest": "Zn", "share": 0.4, "nitrogen": 0}, "what": "one periodic stack of amorphous Si₀.₆Zn₀.₄O₁.₆ and GaN(0001), with two interfaces", "formula": "Ga120Zn20H18N120O89Si30", "method": "Quenched from the melt with the learned potential PET-MAD, and partly relaxed in r²SCAN with the channel's inner planes held. The barriers use this stack's line-up, HSE06 edges for the channel, and dielectric-dependent PBE0 edges for the vibrating glass. The channel is two mirrored halves, whose backs are capped with hydrogen and face each other across a gap.", "check_against_measurements": {"summary": "Barriers for holes were compared with 18 photoemission values from three groups, mostly of simple oxides on GaN. A change of insulator within one group's values was 0.63 eV off, against 1.03 eV for predicting no change, but among the metal oxides alone it was hardly better than predicting no change. Barriers for electrons failed the same check (1.6 eV off, no better than no change), and oxynitrides, the interface's own dipole and the other properties are unchecked.", "properties": {"barrier for holes": {"bar": "missed, with an error in a change of 0.63 eV, where 0.5 was allowed and predicting no change gives 1.03", "least_change_taken_as_resolved": "0.65 eV"}}, "failed": {"barrier for electrons": "an error in a change of 1.63 eV, against a bar of 0.50 and 1.60 for predicting no change"}}, "known_limit": "Against 12 measured cases on GaN and SiC, ten of this method's conduction edges were within about 0.8 eV, as often high as low. MgO's was about 3 eV too low, and that of an oxide of Al and Ti 1.5 eV too high. So a change in the barrier for electrons between insulators was no better than predicting none.", "caveats": ["By our own rule, a cell is partly crystallised if its cations' strongest Bragg peak is over half a perfect crystal's. Glassy ones have 0.15 to 0.4 of it, and some lie between.", "The hybrid's gaps of these glasses can miss those of real films by about 2 eV either way. Silica's is 9.9 eV against a measured 8.9 (Afanas'ev and Stesmans, 2000), and MgO's barriers on GaN are 2.3 eV for holes and 0.1 for electrons, against a measured 1.2 and 2.8 (Supardan and colleagues, 2019)."], "against_photoemission": "This very pair wasn't compared. In the check's SiO₂ on GaN, the barrier for holes is within 0.1 eV of the median of 2 series of measurements (whose values span 1.2 eV). This design may miss by another amount.", "quench_ps": 13.8, "partly_crystallised": false, "strongest_bragg_peak_of_the_cations": 0.224, "barriers_ev": {"electrons": 2.441, "holes": 1.424}, "r2scan_gap_at_one_k_point_ev": 1.85, "largest_force_left_ev_angstrom": 0.08, "structure_from_learned_potential": {"lattice_angstrom": [[9.567, 5.524, 0.0], [-9.567, 5.524, 0.0], [0.0, 0.0, 49.812]], "sites_fractional": [["Ga", 0.0014, 0.4933, 0.565], ["Ga", 0.1521, 0.8261, 0.5634], ["Ga", 0.9991, 0.9982, 0.564], ["Ga", 0.1672, 0.331, 0.5627], ["Ga", 0.3321, 0.6673, 0.5619], ["Ga", 0.3298, 0.1656, 0.5624], ["Ga", 0.4963, 0.5046, 0.5655], ["Ga", 0.664, 0.8309, 0.5615], ["Ga", 0.4951, 0.9987, 0.5633], ["Ga", 0.6631, 0.3332, 0.5646], ["Ga", 0.8294, 0.6716, 0.5614], ["Ga", 0.8357, 0.1677, 0.5606], ["N", 0.1628, 0.664, 0.5514], ["N", 0.3254, 0.9946, 0.5515], ["N", 0.1652, 0.1642, 0.5491], ["N", 0.3311, 0.5005, 0.5504], ["N", 0.4971, 0.8349, 0.5494], ["N", 0.4979, 0.3364, 0.5519], ["N", 0.6599, 0.6633, 0.5493], ["N", 0.8322, 0.9973, 0.5505], ["N", 0.6645, 0.1678, 0.5507], ["N", 0.8338, 0.4999, 0.5527], ["N", 0.998, 0.8355, 0.5486], ["N", 0.002, 0.3321, 0.5491], ["Ga", 0.1659, 0.6661, 0.5115], ["Ga", 0.3319, 0.9989, 0.5116], ["Ga", 0.1661, 0.1661, 0.5108], ["Ga", 0.3334, 0.4997, 0.5113], ["Ga", 0.4996, 0.8338, 0.5107], ["Ga", 0.4999, 0.3346, 0.5119], ["Ga", 0.6652, 0.6657, 0.5107], ["Ga", 0.8339, 0.9992, 0.5111], ["Ga", 0.666, 0.1669, 0.5113], ["Ga", 0.8338, 0.4997, 0.5121], ["Ga", 0.0005, 0.8346, 0.5104], ["Ga", 0.0012, 0.3338, 0.5106], ["N", 0.0, 0.5, 0.4983], ["N", 0.1667, 0.8333, 0.4983], ["N", 0.0, 0.0, 0.4983], ["N", 0.1667, 0.3333, 0.4983], ["N", 0.3333, 0.6667, 0.4983], ["N", 0.3333, 0.1667, 0.4983], ["N", 0.5, 0.5, 0.4983], ["N", 0.6667, 0.8333, 0.4983], ["N", 0.5, 0.0, 0.4983], ["N", 0.6667, 0.3333, 0.4983], ["N", 0.8333, 0.6667, 0.4983], ["N", 0.8333, 0.1667, 0.4983], ["Ga", 0.0, 0.5, 0.459], ["Ga", 0.1667, 0.8333, 0.459], ["Ga", 0.0, 0.0, 0.459], ["Ga", 0.1667, 0.3333, 0.459], ["Ga", 0.3333, 0.6667, 0.459], ["Ga", 0.3333, 0.1667, 0.459], ["Ga", 0.5, 0.5, 0.459], ["Ga", 0.6667, 0.8333, 0.459], ["Ga", 0.5, 0.0, 0.459], ["Ga", 0.6667, 0.3333, 0.459], ["Ga", 0.8333, 0.6667, 0.459], ["Ga", 0.8333, 0.1667, 0.459], ["N", 0.1667, 0.6667, 0.4461], ["N", 0.3333, 1.0, 0.4461], ["N", 0.1667, 0.1667, 0.4461], ["N", 0.3333, 0.5, 0.4461], ["N", 0.5, 0.8333, 0.4461], ["N", 0.5, 0.3333, 0.4461], ["N", 0.6667, 0.6667, 0.4461], ["N", 0.8333, 1.0, 0.4461], ["N", 0.6667, 0.1667, 0.4461], ["N", 0.8333, 0.5, 0.4461], ["N", 0.0, 0.8333, 0.4461], ["N", 1.0, 0.3333, 0.4461], ["Ga", 0.1667, 0.6667, 0.4068], ["Ga", 0.3333, 1.0, 0.4068], ["Ga", 0.1667, 0.1667, 0.4068], ["Ga", 0.3333, 0.5, 0.4068], ["Ga", 0.5, 0.8333, 0.4068], ["Ga", 0.5, 0.3333, 0.4068], ["Ga", 0.6667, 0.6667, 0.4068], ["Ga", 0.8333, 1.0, 0.4068], ["Ga", 0.6667, 0.1667, 0.4068], ["Ga", 0.8333, 0.5, 0.4068], ["Ga", 0.0, 0.8333, 0.4068], ["Ga", 1.0, 0.3333, 0.4068], ["N", 0.0, 0.5, 0.394], ["N", 0.1667, 0.8333, 0.394], ["N", 0.0, 0.0, 0.394], ["N", 0.1667, 0.3333, 0.394], ["N", 0.3333, 0.6667, 0.394], ["N", 0.3333, 0.1667, 0.394], ["N", 0.5, 0.5, 0.394], ["N", 0.6667, 0.8333, 0.394], ["N", 0.5, 0.0, 0.394], ["N", 0.6667, 0.3333, 0.394], ["N", 0.8333, 0.6667, 0.394], ["N", 0.8333, 0.1667, 0.394], ["Ga", 0.0, 0.5, 0.3547], ["Ga", 0.1667, 0.8333, 0.3547], ["Ga", 0.0, 0.0, 0.3547], ["Ga", 0.1667, 0.3333, 0.3547], ["Ga", 0.3333, 0.6667, 0.3547], ["Ga", 0.3333, 0.1667, 0.3547], ["Ga", 0.5, 0.5, 0.3547], ["Ga", 0.6667, 0.8333, 0.3547], ["Ga", 0.5, 0.0, 0.3547], ["Ga", 0.6667, 0.3333, 0.3547], ["Ga", 0.8333, 0.6667, 0.3547], ["Ga", 0.8333, 0.1667, 0.3547], ["N", 0.1667, 0.6667, 0.3419], ["N", 0.3333, 1.0, 0.3419], ["N", 0.1667, 0.1667, 0.3419], ["N", 0.3333, 0.5, 0.3419], ["N", 0.5, 0.8333, 0.3419], ["N", 0.5, 0.3333, 0.3419], ["N", 0.6667, 0.6667, 0.3419], ["N", 0.8333, 1.0, 0.3419], ["N", 0.6667, 0.1667, 0.3419], ["N", 0.8333, 0.5, 0.3419], ["N", 0.0, 0.8333, 0.3419], ["N", 1.0, 0.3333, 0.3419], ["H", 0.3333, 1.0, 0.3214], ["H", 0.1667, 0.1667, 0.3214], ["H", 0.3333, 0.5, 0.3214], ["H", 0.5, 0.8333, 0.3214], ["H", 0.6667, 0.6667, 0.3214], ["H", 0.6667, 0.1667, 0.3214], ["H", 0.8333, 0.5, 0.3214], ["H", 0.0, 0.8333, 0.3214], ["H", 1.0, 0.3333, 0.3214], ["Ga", 0.0047, 0.5038, 0.0004], ["Ga", 0.1713, 0.8398, 0.0006], ["Ga", 0.9944, 0.9987, 0.9996], ["Ga", 0.1743, 0.333, 0.9971], ["Ga", 0.3348, 0.6733, 0.9997], ["Ga", 0.3357, 0.1683, 0.0069], ["Ga", 0.4997, 0.4981, 0.9978], ["Ga", 0.6596, 0.8411, 0.9974], ["Ga", 0.5088, 0.0145, 0.0038], ["Ga", 0.6743, 0.3427, 0.9999], ["Ga", 0.8395, 0.6738, 0.9991], ["Ga", 0.8384, 0.1739, 0.0005], ["N", 0.1692, 0.6727, 0.0129], ["N", 0.3344, 0.0016, 0.0154], ["N", 0.1647, 0.1642, 0.013], ["N", 0.3361, 0.504, 0.0114], ["N", 0.5, 0.8409, 0.0135], ["N", 0.5045, 0.3359, 0.0136], ["N", 0.6666, 0.6721, 0.0092], ["N", 0.8289, 0.0006, 0.0126], ["N", 0.6767, 0.1796, 0.0145], ["N", 0.8378, 0.5078, 0.0136], ["N", 0.0035, 0.8374, 0.0128], ["N", 0.0109, 0.338, 0.012], ["Ga", 0.1671, 0.6673, 0.052], ["Ga", 0.3328, 0.9986, 0.0539], ["Ga", 0.1642, 0.1663, 0.0525], ["Ga", 0.3333, 0.5, 0.0511], ["Ga", 0.5004, 0.8335, 0.0524], ["Ga", 0.5028, 0.3355, 0.0529], ["Ga", 0.6669, 0.6679, 0.0507], ["Ga", 0.8319, 0.9995, 0.0517], ["Ga", 0.6691, 0.1694, 0.0529], ["Ga", 0.8342, 0.5012, 0.0522], ["Ga", 0.0003, 0.8336, 0.0519], ["Ga", 0.002, 0.3341, 0.0515], ["N", 0.0, 0.5, 0.065], ["N", 0.1667, 0.8333, 0.065], ["N", 0.0, 0.0, 0.065], ["N", 0.1667, 0.3333, 0.065], ["N", 0.3333, 0.6667, 0.065], ["N", 0.3333, 0.1667, 0.065], ["N", 0.5, 0.5, 0.065], ["N", 0.6667, 0.8333, 0.065], ["N", 0.5, 0.0, 0.065], ["N", 0.6667, 0.3333, 0.065], ["N", 0.8333, 0.6667, 0.065], ["N", 0.8333, 0.1667, 0.065], ["Ga", 0.0, 0.5, 0.1043], ["Ga", 0.1667, 0.8333, 0.1043], ["Ga", 0.0, 0.0, 0.1043], ["Ga", 0.1667, 0.3333, 0.1043], ["Ga", 0.3333, 0.6667, 0.1043], ["Ga", 0.3333, 0.1667, 0.1043], ["Ga", 0.5, 0.5, 0.1043], ["Ga", 0.6667, 0.8333, 0.1043], ["Ga", 0.5, 0.0, 0.1043], ["Ga", 0.6667, 0.3333, 0.1043], ["Ga", 0.8333, 0.6667, 0.1043], ["Ga", 0.8333, 0.1667, 0.1043], ["N", 0.1667, 0.6667, 0.1171], ["N", 0.3333, 1.0, 0.1171], ["N", 0.1667, 0.1667, 0.1171], ["N", 0.3333, 0.5, 0.1171], ["N", 0.5, 0.8333, 0.1171], ["N", 0.5, 0.3333, 0.1171], ["N", 0.6667, 0.6667, 0.1171], ["N", 0.8333, 1.0, 0.1171], ["N", 0.6667, 0.1667, 0.1171], ["N", 0.8333, 0.5, 0.1171], ["N", 0.0, 0.8333, 0.1171], ["N", 1.0, 0.3333, 0.1171], ["Ga", 0.1667, 0.6667, 0.1564], ["Ga", 0.3333, 1.0, 0.1564], ["Ga", 0.1667, 0.1667, 0.1564], ["Ga", 0.3333, 0.5, 0.1564], ["Ga", 0.5, 0.8333, 0.1564], ["Ga", 0.5, 0.3333, 0.1564], ["Ga", 0.6667, 0.6667, 0.1564], ["Ga", 0.8333, 1.0, 0.1564], ["Ga", 0.6667, 0.1667, 0.1564], ["Ga", 0.8333, 0.5, 0.1564], ["Ga", 0.0, 0.8333, 0.1564], ["Ga", 1.0, 0.3333, 0.1564], ["N", 0.0, 0.5, 0.1693], ["N", 0.1667, 0.8333, 0.1693], ["N", 0.0, 0.0, 0.1693], ["N", 0.1667, 0.3333, 0.1693], ["N", 0.3333, 0.6667, 0.1693], ["N", 0.3333, 0.1667, 0.1693], ["N", 0.5, 0.5, 0.1693], ["N", 0.6667, 0.8333, 0.1693], ["N", 0.5, 0.0, 0.1693], ["N", 0.6667, 0.3333, 0.1693], ["N", 0.8333, 0.6667, 0.1693], ["N", 0.8333, 0.1667, 0.1693], ["Ga", 0.0, 0.5, 0.2086], ["Ga", 0.1667, 0.8333, 0.2086], ["Ga", 0.0, 0.0, 0.2086], ["Ga", 0.1667, 0.3333, 0.2086], ["Ga", 0.3333, 0.6667, 0.2086], ["Ga", 0.3333, 0.1667, 0.2086], ["Ga", 0.5, 0.5, 0.2086], ["Ga", 0.6667, 0.8333, 0.2086], ["Ga", 0.5, 0.0, 0.2086], ["Ga", 0.6667, 0.3333, 0.2086], ["Ga", 0.8333, 0.6667, 0.2086], ["Ga", 0.8333, 0.1667, 0.2086], ["N", 0.1667, 0.6667, 0.2214], ["N", 0.3333, 1.0, 0.2214], ["N", 0.1667, 0.1667, 0.2214], ["N", 0.3333, 0.5, 0.2214], ["N", 0.5, 0.8333, 0.2214], ["N", 0.5, 0.3333, 0.2214], ["N", 0.6667, 0.6667, 0.2214], ["N", 0.8333, 1.0, 0.2214], ["N", 0.6667, 0.1667, 0.2214], ["N", 0.8333, 0.5, 0.2214], ["N", 0.0, 0.8333, 0.2214], ["N", 1.0, 0.3333, 0.2214], ["H", 0.3333, 1.0, 0.2419], ["H", 0.1667, 0.1667, 0.2419], ["H", 0.3333, 0.5, 0.2419], ["H", 0.5, 0.8333, 0.2419], ["H", 0.6667, 0.6667, 0.2419], ["H", 0.6667, 0.1667, 0.2419], ["H", 0.8333, 0.5, 0.2419], ["H", 0.0, 0.8333, 0.2419], ["H", 1.0, 0.3333, 0.2419], ["O", 0.554, 0.6968, 0.7799], ["Zn", 0.1812, 0.3522, 0.8986], ["O", 0.6637, 0.833, 0.6866], ["O", 0.9776, 0.2975, 0.9027], ["O", 0.8234, 0.1702, 0.9645], ["O", 0.9461, 0.8008, 0.6444], ["O", 0.0173, 0.0858, 0.8192], ["Si", 0.9405, 0.7284, 0.6158], ["O", 0.8299, 0.0036, 0.723], ["O", 0.1984, 0.8194, 0.7473], ["Zn", 0.8745, 0.8987, 0.8925], ["Si", 0.3649, 0.0248, 0.952], ["Si", 0.3601, 0.6663, 0.8903], ["O", 0.9771, 0.57, 0.7381], ["O", 0.407, 0.1114, 0.6581], ["O", 0.141, 0.2607, 0.6885], ["Si", 0.3217, 0.8819, 0.7253], ["O", 0.206, 0.5446, 0.9014], ["O", 0.0779, 0.954, 0.8564], ["O", 0.1868, 0.1984, 0.8799], ["Zn", 0.7902, 0.5422, 0.7399], ["Si", 0.1797, 0.1678, 0.6104], ["Si", 0.4986, 0.6923, 0.6118], ["Si", 0.7433, 0.4019, 0.6273], ["O", 0.5029, 0.7246, 0.6439], ["O", 0.9075, 0.8425, 0.6962], ["O", 0.7558, 0.7572, 0.8707], ["Si", 0.6464, 0.4493, 0.6812], ["O", 0.7308, 0.1478, 0.7488], ["Si", 0.721, 0.175, 0.8421], ["O", 0.1928, 0.309, 0.5984], ["O", 0.6364, 0.3225, 0.6022], ["O", 0.241, 0.8464, 0.6472], ["O", 0.0909, 0.7669, 0.5999], ["O", 0.82, 0.3163, 0.635], ["O", 0.064, 0.6534, 0.7895], ["Zn", 0.4206, 0.9745, 0.8735], ["Si", 0.5728, 0.0976, 0.7595], ["Zn", 0.7918, 0.7736, 0.8334], ["O", 0.4084, 0.5714, 0.8739], ["Si", 0.9016, 0.729, 0.6743], ["Zn", 0.9312, 0.4863, 0.7003], ["Si", 0.1639, 0.0417, 0.8827], ["O", 0.6155, 0.8724, 0.9604], ["O", 0.4681, 0.7403, 0.9163], ["O", 0.55, 0.3236, 0.8138], ["Zn", 0.4201, 0.0631, 0.8133], ["Si", 0.5871, 0.3724, 0.7822], ["O", 0.0005, 0.5154, 0.9641], ["Si", 0.8346, 0.9377, 0.6947], ["Si", 0.1054, 0.6571, 0.7593], ["O", 0.355, 0.7867, 0.8734], ["Si", 0.6552, 0.4117, 0.8395], ["O", 0.0597, 0.9461, 0.9075], ["O", 0.5038, 0.0989, 0.9715], ["O", 0.358, 0.7589, 0.7179], ["O", 0.629, 0.8314, 0.5979], ["O", 0.0126, 0.2541, 0.7371], ["Si", 0.5446, 0.5911, 0.7578], ["Zn", 0.5848, 0.5983, 0.874], ["Si", 0.0551, 0.1865, 0.6611], ["O", 0.2401, 0.0361, 0.813], ["O", 0.4864, 0.4153, 0.6869], ["O", 0.8798, 0.6733, 0.9621], ["O", 0.4926, 0.4351, 0.77], ["O", 0.208, 0.9106, 0.9644], ["Zn", 0.5815, 0.8626, 0.7937], ["O", 0.7232, 0.388, 0.963], ["Si", 0.8682, 0.0599, 0.8079], ["O", 0.754, 0.5714, 0.8303], ["O", 0.3425, 0.7068, 0.964], ["O", 0.0257, 0.4494, 0.5999], ["Zn", 0.6706, 0.0217, 0.6115], ["O", 0.7402, 0.9062, 0.8167], ["Si", 0.4622, 0.8128, 0.9439], ["O", 0.1806, 0.1705, 0.6445], ["O", 0.8503, 0.1726, 0.5977], ["Zn", 0.0194, 0.488, 0.9095], ["Zn", 0.3982, 0.2863, 0.8849], ["Si", 0.2997, 0.6065, 0.7312], ["O", 0.7882, 0.1327, 0.8664], ["O", 0.495, 0.0077, 0.6004], ["O", 0.7483, 0.4881, 0.7774], ["O", 0.4713, 0.9105, 0.6737], ["O", 0.4146, 0.9318, 0.934], ["O", 0.5271, 0.9992, 0.7866], ["Si", 0.8228, 0.1615, 0.8983], ["Zn", 0.249, 0.7557, 0.618], ["O", 0.4999, 0.5552, 0.6014], ["Zn", 0.3541, 0.2466, 0.6699], ["O", 0.3265, 0.0733, 0.8844], ["O", 0.9813, 0.6497, 0.681], ["O", 0.9598, 0.8306, 0.8122], ["O", 0.4654, 0.0139, 0.7357], ["Si", 0.3488, 0.318, 0.9473], ["O", 0.2171, 0.5969, 0.7582], ["O", 0.2077, 0.2946, 0.9625], ["O", 0.9466, 0.9604, 0.9642], ["O", 0.8305, 0.025, 0.9097], ["O", 0.5622, 0.4099, 0.8652], ["O", 0.6411, 0.3778, 0.6524], ["O", 0.1973, 0.489, 0.7105], ["O", 0.0249, 0.2756, 0.6398], ["O", 0.5498, 0.2275, 0.7669], ["O", 0.2798, 0.9362, 0.6984], ["Si", 0.9395, 0.3089, 0.6177], ["O", 0.3198, 0.1616, 0.6008], ["O", 0.3476, 0.1616, 0.9455], ["O", 0.4331, 0.5808, 0.7336], ["O", 0.3544, 0.3641, 0.9166], ["O", 0.0427, 0.0295, 0.6], ["O", 0.8422, 0.7472, 0.5946], ["O", 0.8594, 0.5599, 0.6213], ["O", 0.8858, 0.5325, 0.9194], ["Si", 0.0841, 0.9793, 0.8234], ["Zn", 0.586, 0.6329, 0.7027], ["Zn", 0.9001, 0.6308, 0.8029], ["O", 0.5488, 0.0718, 0.8418], ["Si", 0.8632, 0.1215, 0.7461], ["Si", 0.3476, 0.9482, 0.6688], ["Zn", 0.8228, 0.0144, 0.9481], ["O", 0.9207, 0.0467, 0.6711], ["O", 0.7218, 0.4224, 0.7059], ["Si", 0.0685, 0.3318, 0.708], ["Zn", 0.6908, 0.2097, 0.9472], ["O", 0.4834, 0.4355, 0.9635], ["O", 0.3501, 0.6822, 0.6001], ["O", 0.6988, 0.0012, 0.6468], ["Zn", 0.0297, 0.8726, 0.9443], ["O", 0.9431, 0.3279, 0.692], ["O", 0.6762, 0.6341, 0.737], ["O", 0.7458, 0.3337, 0.8449], ["O", 0.8786, 0.066, 0.775], ["Si", 0.8707, 0.5264, 0.9512], ["O", 0.6953, 0.1723, 0.9112], ["Si", 0.5825, 0.8712, 0.6619], ["O", 0.7258, 0.6198, 0.675], ["O", 0.8106, 0.1672, 0.8163], ["Zn", 0.4636, 0.1396, 0.6201]]}, "structure_after_r2scan": {"lattice_angstrom": [[9.567, 5.524, 0.0], [-9.567, 5.524, 0.0], [0.0, 0.0, 49.812]], "sites_fractional": [["Ga", 0.0023, 0.4942, 0.5653], ["Ga", 0.1514, 0.8238, 0.5644], ["Ga", 0.9988, 0.9969, 0.5638], ["Ga", 0.1687, 0.3299, 0.5629], ["Ga", 0.3336, 0.6663, 0.5623], ["Ga", 0.3299, 0.1643, 0.5625], ["Ga", 0.497, 0.5029, 0.565], ["Ga", 0.6636, 0.8289, 0.5617], ["Ga", 0.4965, 0.9972, 0.5631], ["Ga", 0.6625, 0.3304, 0.5645], ["Ga", 0.8288, 0.6707, 0.5614], ["Ga", 0.8359, 0.1677, 0.5609], ["N", 0.1637, 0.6634, 0.5517], ["N", 0.325, 0.9928, 0.5518], ["N", 0.1653, 0.1633, 0.5491], ["N", 0.3312, 0.4989, 0.5502], ["N", 0.4972, 0.8331, 0.5492], ["N", 0.4981, 0.3347, 0.5517], ["N", 0.6602, 0.6625, 0.5489], ["N", 0.832, 0.9972, 0.5507], ["N", 0.6658, 0.167, 0.5504], ["N", 0.8342, 0.4989, 0.553], ["N", 0.9987, 0.8341, 0.5488], ["N", 0.0032, 0.3333, 0.5498], ["Ga", 0.1662, 0.6663, 0.5117], ["Ga", 0.3316, 0.9985, 0.5118], ["Ga", 0.1663, 0.1662, 0.5108], ["Ga", 0.3334, 0.4996, 0.5113], ["Ga", 0.4995, 0.8335, 0.5107], ["Ga", 0.4998, 0.3344, 0.5118], ["Ga", 0.6652, 0.6657, 0.5106], ["Ga", 0.8337, 0.9992, 0.5112], ["Ga", 0.6662, 0.1668, 0.5112], ["Ga", 0.8338, 0.4995, 0.5122], ["Ga", 0.0008, 0.8345, 0.5106], ["Ga", 0.0014, 0.3341, 0.5109], ["N", 0.0, 0.5, 0.4983], ["N", 0.1667, 0.8333, 0.4983], ["N", 0.0, 0.0, 0.4983], ["N", 0.1667, 0.3333, 0.4983], ["N", 0.3333, 0.6667, 0.4983], ["N", 0.3333, 0.1667, 0.4983], ["N", 0.5, 0.5, 0.4983], ["N", 0.6667, 0.8333, 0.4983], ["N", 0.5, 0.0, 0.4983], ["N", 0.6667, 0.3333, 0.4983], ["N", 0.8333, 0.6667, 0.4983], ["N", 0.8333, 0.1667, 0.4983], ["Ga", 0.0, 0.5, 0.459], ["Ga", 0.1667, 0.8333, 0.459], ["Ga", 0.0, 0.0, 0.459], ["Ga", 0.1667, 0.3333, 0.459], ["Ga", 0.3333, 0.6667, 0.459], ["Ga", 0.3333, 0.1667, 0.459], ["Ga", 0.5, 0.5, 0.459], ["Ga", 0.6667, 0.8333, 0.459], ["Ga", 0.5, 0.0, 0.459], ["Ga", 0.6667, 0.3333, 0.459], ["Ga", 0.8333, 0.6667, 0.459], ["Ga", 0.8333, 0.1667, 0.459], ["N", 0.1667, 0.6667, 0.4461], ["N", 0.3333, 1.0, 0.4461], ["N", 0.1667, 0.1667, 0.4461], ["N", 0.3333, 0.5, 0.4461], ["N", 0.5, 0.8333, 0.4461], ["N", 0.5, 0.3333, 0.4461], ["N", 0.6667, 0.6667, 0.4461], ["N", 0.8333, 1.0, 0.4461], ["N", 0.6667, 0.1667, 0.4461], ["N", 0.8333, 0.5, 0.4461], ["N", 0.0, 0.8333, 0.4461], ["N", 1.0, 0.3333, 0.4461], ["Ga", 0.1667, 0.6667, 0.4068], ["Ga", 0.3333, 1.0, 0.4068], ["Ga", 0.1667, 0.1667, 0.4068], ["Ga", 0.3333, 0.5, 0.4068], ["Ga", 0.5, 0.8333, 0.4068], ["Ga", 0.5, 0.3333, 0.4068], ["Ga", 0.6667, 0.6667, 0.4068], ["Ga", 0.8333, 1.0, 0.4068], ["Ga", 0.6667, 0.1667, 0.4068], ["Ga", 0.8333, 0.5, 0.4068], ["Ga", 0.0, 0.8333, 0.4068], ["Ga", 1.0, 0.3333, 0.4068], ["N", 0.0, 0.5, 0.394], ["N", 0.1667, 0.8333, 0.394], ["N", 0.0, 0.0, 0.394], ["N", 0.1667, 0.3333, 0.394], ["N", 0.3333, 0.6667, 0.394], ["N", 0.3333, 0.1667, 0.394], ["N", 0.5, 0.5, 0.394], ["N", 0.6667, 0.8333, 0.394], ["N", 0.5, 0.0, 0.394], ["N", 0.6667, 0.3333, 0.394], ["N", 0.8333, 0.6667, 0.394], ["N", 0.8333, 0.1667, 0.394], ["Ga", 0.0, 0.5, 0.3547], ["Ga", 0.1667, 0.8333, 0.3547], ["Ga", 0.0, 0.0, 0.3547], ["Ga", 0.1667, 0.3333, 0.3547], ["Ga", 0.3333, 0.6667, 0.3547], ["Ga", 0.3333, 0.1667, 0.3547], ["Ga", 0.5, 0.5, 0.3547], ["Ga", 0.6667, 0.8333, 0.3547], ["Ga", 0.5, 0.0, 0.3547], ["Ga", 0.6667, 0.3333, 0.3547], ["Ga", 0.8333, 0.6667, 0.3547], ["Ga", 0.8333, 0.1667, 0.3547], ["N", 0.1667, 0.6667, 0.3419], ["N", 0.3333, 1.0, 0.3419], ["N", 0.1667, 0.1667, 0.3419], ["N", 0.3333, 0.5, 0.3419], ["N", 0.5, 0.8333, 0.3419], ["N", 0.5, 0.3333, 0.3419], ["N", 0.6667, 0.6667, 0.3419], ["N", 0.8333, 1.0, 0.3419], ["N", 0.6667, 0.1667, 0.3419], ["N", 0.8333, 0.5, 0.3419], ["N", 0.0, 0.8333, 0.3419], ["N", 1.0, 0.3333, 0.3419], ["H", 0.3333, 1.0, 0.3214], ["H", 0.1667, 0.1667, 0.3214], ["H", 0.3333, 0.5, 0.3214], ["H", 0.5, 0.8333, 0.3214], ["H", 0.6667, 0.6667, 0.3214], ["H", 0.6667, 0.1667, 0.3214], ["H", 0.8333, 0.5, 0.3214], ["H", 0.0, 0.8333, 0.3214], ["H", 1.0, 0.3333, 0.3214], ["Ga", 0.0043, 0.5013, 0.0006], ["Ga", 0.1704, 0.8362, 0.0012], ["Ga", 0.995, 0.9968, 0.9995], ["Ga", 0.1726, 0.3316, 0.9979], ["Ga", 0.3347, 0.6707, 0.0003], ["Ga", 0.3354, 0.1654, 0.0015], ["Ga", 0.4994, 0.4966, 0.9983], ["Ga", 0.6592, 0.8386, 0.9974], ["Ga", 0.5087, 0.0106, 0.0046], ["Ga", 0.6738, 0.3399, 0.0002], ["Ga", 0.8388, 0.6706, 0.999], ["Ga", 0.8384, 0.171, 0.0005], ["N", 0.1687, 0.6697, 0.0132], ["N", 0.3344, 0.0016, 0.0146], ["N", 0.1663, 0.1624, 0.0124], ["N", 0.3359, 0.5022, 0.0119], ["N", 0.5004, 0.838, 0.0139], ["N", 0.5026, 0.332, 0.0128], ["N", 0.6669, 0.6703, 0.0094], ["N", 0.8291, 0.998, 0.0126], ["N", 0.6768, 0.1773, 0.0145], ["N", 0.8373, 0.5056, 0.0137], ["N", 0.0027, 0.8343, 0.0129], ["N", 0.0094, 0.3358, 0.0123], ["Ga", 0.1669, 0.667, 0.0522], ["Ga", 0.3327, 0.0002, 0.0532], ["Ga", 0.166, 0.166, 0.0518], ["Ga", 0.3333, 0.4998, 0.0513], ["Ga", 0.5004, 0.8332, 0.0526], ["Ga", 0.5008, 0.3333, 0.052], ["Ga", 0.6668, 0.6676, 0.0506], ["Ga", 0.8321, 0.9992, 0.0517], ["Ga", 0.6693, 0.1694, 0.0529], ["Ga", 0.8339, 0.501, 0.0522], ["Ga", 0.0, 0.8333, 0.0519], ["Ga", 0.0018, 0.3336, 0.0516], ["N", 0.0, 0.5, 0.065], ["N", 0.1667, 0.8333, 0.065], ["N", 0.0, 0.0, 0.065], ["N", 0.1667, 0.3333, 0.065], ["N", 0.3333, 0.6667, 0.065], ["N", 0.3333, 0.1667, 0.065], ["N", 0.5, 0.5, 0.065], ["N", 0.6667, 0.8333, 0.065], ["N", 0.5, 0.0, 0.065], ["N", 0.6667, 0.3333, 0.065], ["N", 0.8333, 0.6667, 0.065], ["N", 0.8333, 0.1667, 0.065], ["Ga", 0.0, 0.5, 0.1043], ["Ga", 0.1667, 0.8333, 0.1043], ["Ga", 0.0, 0.0, 0.1043], ["Ga", 0.1667, 0.3333, 0.1043], ["Ga", 0.3333, 0.6667, 0.1043], ["Ga", 0.3333, 0.1667, 0.1043], ["Ga", 0.5, 0.5, 0.1043], ["Ga", 0.6667, 0.8333, 0.1043], ["Ga", 0.5, 0.0, 0.1043], ["Ga", 0.6667, 0.3333, 0.1043], ["Ga", 0.8333, 0.6667, 0.1043], ["Ga", 0.8333, 0.1667, 0.1043], ["N", 0.1667, 0.6667, 0.1171], ["N", 0.3333, 1.0, 0.1171], ["N", 0.1667, 0.1667, 0.1171], ["N", 0.3333, 0.5, 0.1171], ["N", 0.5, 0.8333, 0.1171], ["N", 0.5, 0.3333, 0.1171], ["N", 0.6667, 0.6667, 0.1171], ["N", 0.8333, 1.0, 0.1171], ["N", 0.6667, 0.1667, 0.1171], ["N", 0.8333, 0.5, 0.1171], ["N", 0.0, 0.8333, 0.1171], ["N", 1.0, 0.3333, 0.1171], ["Ga", 0.1667, 0.6667, 0.1564], ["Ga", 0.3333, 1.0, 0.1564], ["Ga", 0.1667, 0.1667, 0.1564], ["Ga", 0.3333, 0.5, 0.1564], ["Ga", 0.5, 0.8333, 0.1564], ["Ga", 0.5, 0.3333, 0.1564], ["Ga", 0.6667, 0.6667, 0.1564], ["Ga", 0.8333, 1.0, 0.1564], ["Ga", 0.6667, 0.1667, 0.1564], ["Ga", 0.8333, 0.5, 0.1564], ["Ga", 0.0, 0.8333, 0.1564], ["Ga", 1.0, 0.3333, 0.1564], ["N", 0.0, 0.5, 0.1693], ["N", 0.1667, 0.8333, 0.1693], ["N", 0.0, 0.0, 0.1693], ["N", 0.1667, 0.3333, 0.1693], ["N", 0.3333, 0.6667, 0.1693], ["N", 0.3333, 0.1667, 0.1693], ["N", 0.5, 0.5, 0.1693], ["N", 0.6667, 0.8333, 0.1693], ["N", 0.5, 0.0, 0.1693], ["N", 0.6667, 0.3333, 0.1693], ["N", 0.8333, 0.6667, 0.1693], ["N", 0.8333, 0.1667, 0.1693], ["Ga", 0.0, 0.5, 0.2086], ["Ga", 0.1667, 0.8333, 0.2086], ["Ga", 0.0, 0.0, 0.2086], ["Ga", 0.1667, 0.3333, 0.2086], ["Ga", 0.3333, 0.6667, 0.2086], ["Ga", 0.3333, 0.1667, 0.2086], ["Ga", 0.5, 0.5, 0.2086], ["Ga", 0.6667, 0.8333, 0.2086], ["Ga", 0.5, 0.0, 0.2086], ["Ga", 0.6667, 0.3333, 0.2086], ["Ga", 0.8333, 0.6667, 0.2086], ["Ga", 0.8333, 0.1667, 0.2086], ["N", 0.1667, 0.6667, 0.2214], ["N", 0.3333, 1.0, 0.2214], ["N", 0.1667, 0.1667, 0.2214], ["N", 0.3333, 0.5, 0.2214], ["N", 0.5, 0.8333, 0.2214], ["N", 0.5, 0.3333, 0.2214], ["N", 0.6667, 0.6667, 0.2214], ["N", 0.8333, 1.0, 0.2214], ["N", 0.6667, 0.1667, 0.2214], ["N", 0.8333, 0.5, 0.2214], ["N", 0.0, 0.8333, 0.2214], ["N", 1.0, 0.3333, 0.2214], ["H", 0.3333, 1.0, 0.2419], ["H", 0.1667, 0.1667, 0.2419], ["H", 0.3333, 0.5, 0.2419], ["H", 0.5, 0.8333, 0.2419], ["H", 0.6667, 0.6667, 0.2419], ["H", 0.6667, 0.1667, 0.2419], ["H", 0.8333, 0.5, 0.2419], ["H", 0.0, 0.8333, 0.2419], ["H", 1.0, 0.3333, 0.2419], ["O", 0.5438, 0.6743, 0.7792], ["Zn", 0.1725, 0.328, 0.8989], ["O", 0.6619, 0.8206, 0.6866], ["O", 0.9691, 0.2769, 0.9021], ["O", 0.8262, 0.1635, 0.9645], ["O", 0.9334, 0.7862, 0.6447], ["O", 0.008, 0.0596, 0.8195], ["Si", 0.9272, 0.7182, 0.6156], ["O", 0.8316, 0.9873, 0.723], ["O", 0.196, 0.7968, 0.7465], ["Zn", 0.8632, 0.8774, 0.8918], ["Si", 0.3613, 0.009, 0.9535], ["Si", 0.3525, 0.6433, 0.8921], ["O", 0.9727, 0.55, 0.7367], ["O", 0.3781, 0.0701, 0.6561], ["O", 0.1348, 0.2413, 0.6894], ["Si", 0.317, 0.8582, 0.7241], ["O", 0.2016, 0.5205, 0.9043], ["O", 0.0724, 0.9303, 0.8566], ["O", 0.1781, 0.1753, 0.8799], ["Zn", 0.7852, 0.5205, 0.7396], ["Si", 0.1761, 0.1629, 0.6105], ["Si", 0.495, 0.6845, 0.6115], ["Si", 0.7341, 0.3899, 0.6274], ["O", 0.5037, 0.7121, 0.6437], ["O", 0.8971, 0.8184, 0.6963], ["O", 0.7497, 0.7319, 0.8703], ["Si", 0.6316, 0.4237, 0.6815], ["O", 0.7243, 0.1244, 0.7484], ["Si", 0.7089, 0.1467, 0.8419], ["O", 0.1861, 0.3037, 0.5987], ["O", 0.6341, 0.3107, 0.6018], ["O", 0.235, 0.7948, 0.6462], ["O", 0.0755, 0.7505, 0.5999], ["O", 0.8248, 0.3193, 0.6359], ["O", 0.0557, 0.6294, 0.7883], ["Zn", 0.4091, 0.9481, 0.8737], ["Si", 0.5652, 0.075, 0.7582], ["Zn", 0.784, 0.7479, 0.8328], ["O", 0.4019, 0.5467, 0.8765], ["Si", 0.8863, 0.7052, 0.6738], ["Zn", 0.9206, 0.4621, 0.6993], ["Si", 0.1548, 0.0184, 0.8831], ["O", 0.6133, 0.8657, 0.9604], ["O", 0.4634, 0.7255, 0.9173], ["O", 0.5428, 0.2965, 0.8129], ["Zn", 0.4131, 0.0403, 0.8122], ["Si", 0.5812, 0.3483, 0.7813], ["O", 0.9971, 0.5071, 0.9643], ["Si", 0.833, 0.9216, 0.6945], ["Si", 0.1001, 0.6347, 0.7583], ["O", 0.3418, 0.7598, 0.8749], ["Si", 0.6454, 0.3847, 0.8389], ["O", 0.0491, 0.9239, 0.9077], ["O", 0.5071, 0.0791, 0.9706], ["O", 0.3583, 0.7378, 0.7176], ["O", 0.6241, 0.8261, 0.5978], ["O", 0.0084, 0.2381, 0.7379], ["Si", 0.5375, 0.5679, 0.7575], ["Zn", 0.5781, 0.5742, 0.8737], ["Si", 0.0511, 0.1741, 0.6616], ["O", 0.2337, 0.0141, 0.8133], ["O", 0.4707, 0.3803, 0.6875], ["O", 0.8752, 0.6627, 0.9618], ["O", 0.487, 0.413, 0.77], ["O", 0.2034, 0.893, 0.9642], ["Zn", 0.5748, 0.8416, 0.7928], ["O", 0.7195, 0.377, 0.9631], ["Si", 0.8599, 0.0349, 0.8078], ["O", 0.7452, 0.5445, 0.8297], ["O", 0.3407, 0.7039, 0.9647], ["O", 0.0364, 0.4608, 0.6025], ["Zn", 0.6751, 0.0194, 0.612], ["O", 0.7317, 0.8802, 0.816], ["Si", 0.4595, 0.8049, 0.944], ["O", 0.1755, 0.1604, 0.6443], ["O", 0.8551, 0.1804, 0.5981], ["Zn", 0.0145, 0.4678, 0.9107], ["Zn", 0.3897, 0.2618, 0.8844], ["Si", 0.2952, 0.5846, 0.7307], ["O", 0.7751, 0.105, 0.8665], ["O", 0.506, 0.0105, 0.5996], ["O", 0.7427, 0.4628, 0.777], ["O", 0.4702, 0.8963, 0.6732], ["O", 0.4066, 0.9201, 0.9331], ["O", 0.5182, 0.9768, 0.7853], ["Si", 0.8144, 0.1403, 0.898], ["Zn", 0.1839, 0.6672, 0.6189], ["O", 0.5011, 0.55, 0.6008], ["Zn", 0.3429, 0.2124, 0.6706], ["O", 0.3171, 0.0489, 0.8858], ["O", 0.9624, 0.6204, 0.6786], ["O", 0.9543, 0.8053, 0.8124], ["O", 0.4595, 0.9942, 0.7339], ["Si", 0.3441, 0.3147, 0.9493], ["O", 0.2118, 0.5746, 0.7576], ["O", 0.2037, 0.3, 0.9628], ["O", 0.9468, 0.9524, 0.9643], ["O", 0.8237, 0.0051, 0.9097], ["O", 0.5509, 0.3839, 0.8642], ["O", 0.6279, 0.3554, 0.6522], ["O", 0.1898, 0.471, 0.7098], ["O", 0.0233, 0.2696, 0.6411], ["O", 0.5426, 0.2054, 0.7654], ["O", 0.2662, 0.9007, 0.6968], ["Si", 0.9442, 0.3107, 0.619], ["O", 0.3178, 0.1597, 0.6007], ["O", 0.3411, 0.156, 0.9571], ["O", 0.4262, 0.5551, 0.733], ["O", 0.346, 0.328, 0.9175], ["O", 0.0404, 0.0242, 0.5998], ["O", 0.834, 0.7438, 0.5944], ["O", 0.8425, 0.5496, 0.6209], ["O", 0.8801, 0.5142, 0.9194], ["Si", 0.0769, 0.9551, 0.8235], ["Zn", 0.5865, 0.6238, 0.7033], ["Zn", 0.8938, 0.6053, 0.8028], ["O", 0.5367, 0.0436, 0.8415], ["Si", 0.8595, 0.1024, 0.7463], ["Si", 0.3322, 0.9093, 0.6671], ["Zn", 0.8222, 0.0055, 0.948], ["O", 0.9202, 0.029, 0.6707], ["O", 0.7129, 0.4005, 0.7057], ["Si", 0.0621, 0.3126, 0.7086], ["Zn", 0.6911, 0.1989, 0.9471], ["O", 0.48, 0.4415, 0.9633], ["O", 0.3454, 0.6709, 0.6002], ["O", 0.7012, 0.9891, 0.6468], ["Zn", 0.021, 0.8554, 0.9445], ["O", 0.9347, 0.3032, 0.6924], ["O", 0.6713, 0.6136, 0.7373], ["O", 0.734, 0.3054, 0.8447], ["O", 0.8736, 0.0444, 0.775], ["Si", 0.8664, 0.5149, 0.9512], ["O", 0.6887, 0.1523, 0.9114], ["Si", 0.5822, 0.8583, 0.6615], ["O", 0.7092, 0.5956, 0.6752], ["O", 0.8005, 0.1404, 0.8164], ["Zn", 0.4498, 0.1181, 0.6198]]}, "definitions": "The barrier for holes is the channel's valence edge less the insulator's, and that for electrons is the insulator's conduction edge less the channel's. By our own rule, the glass's valence edge passes over one filled level for every 20 anions, which in oxides usually puts it 0.2 to 0.7 eV under the highest, and with nitrogen can put it further. Its conduction edge passes over up to as many empty levels that are spread over fewer than ten atoms.", "run_times": ["r²SCAN and HSE06 on the channel's crystal (4 atoms): 11 s on 16 vCPUs (Intel Xeon).", "melt, quench and vibrations of the glass with PET-MAD, 6 runs (122 atoms): 2,697 to 2,878 s each on 4 vCPUs (AMD EPYC).", "r²SCAN relaxation of the glass in the DFT code, 6 runs (122 atoms): 126 to 571 s each on 16 vCPUs (AMD EPYC).", "levels of the glass in the DFT code, once with HSE06 and twice with dielectric-dependent PBE0, 6 runs (122 atoms): 327 to 567 s each on 16 vCPUs (AMD EPYC, Intel Xeon).", "melt and quench of the insulator on the channel with PET-MAD, 10 runs (307 atoms): 1,372 to 2,188 s each on 16 vCPUs (AMD EPYC, Intel Xeon).", "r²SCAN relaxation of the stack in the DFT code, 10 runs (397 atoms): 341 to 829 s each on 16 vCPUs (AMD EPYC, Intel Xeon)."]}